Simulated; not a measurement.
{"formula": "CdVO3", "space_group": "Pnma", "property": "relaxed structure and formation energy", "method": {"name": "r²SCAN+U (U = 1 eV on V)", "program": "dft", "known_error": "On oxides and halides with a U in our tests, it missed measured formation enthalpies by 0.03 eV per atom and volumes by 1% on average. Its competing phases and elements may have used any of our builds. Put on one zero, their energies agreed within 0.13 meV per atom in nine of ten, but about one magnetic run in fifty ended in another state."}, "notes": ["A learned potential took the relaxation's first steps, and DFT finished it. No distortion of lower symmetry was looked for, except any that an order of spins or orbitals brings, so the crystal may be unstable against one.", "The hull is built from a list of measured and predicted phases of these elements, in the same method. Most of those were relaxed by a learned potential and then loosely by DFT, which in a few left the potential's cell as it was.", "The energies of the metals with a U, and of O₂, F₂ and Cl₂, each have a shift that is fitted to measured formation enthalpies.", "A label such as O1 counts that element's sites, in the structure's order.", "The formation energy is relative to hcp Cd, V's fitted energy and O₂'s fitted energy.", "The relaxed crystal is itself among the listed phases, one from the Materials Project.", "In our tests on six oxides and oxyhalides of Ti or V with one d electron, the gap in r²SCAN with a U was 0.1 to 0.7 eV too narrow in three, but about 0.8 too wide in the three whose measured gaps are only 0.1 to 0.2 eV.", "r²SCAN+U can choose the wrong magnetic order, or give one to a crystal that really has none.", "A U can give moments to a compound with one d electron that really has none, as it does the metal SrVO₃, and VO₂, whose ions really pair."], "caution": "Some of these results are doubtful; see the notes after them.", "values": {"formation_energy_eV_per_atom": -2.017, "energy_above_hull_meV_per_atom": 45, "band_gap_eV": 0.52, "gap_is_direct": false, "least_direct_gap_eV": 0.72, "density_g_per_cm3": 6.58, "volume_Å3_per_atom": 10.67, "magnetic_order": "antiferromagnetic", "kind_of_order_is_decided_in_this_method": true, "net_moment_μB_per_formula_unit": 0.0, "dimensions_of_bonding": 3, "is_polar": false, "nearest_neighbours_Å": {"V–O": 1.85, "Cd–O": 2.22}, "neighbours": {"Cd": "8 O at 2.22 to 2.67 Å [2 more O at 3.04 to 3.09 Å]", "V": "6 O (2 at 1.85, 2 at 1.98 and 2 at 2.01 Å) [VO₆ octahedron]", "O1": "2 V at 1.98 Å (151° apart) and 2 Cd at 2.22 and 2.34 Å", "O2": "2 V at 1.85 and 2.01 Å (151° apart) and 3 Cd (1 at 2.28, 1 at 2.58 and 1 at 2.67 Å)"}, "shortest_distances_of_other_pairs_Å": {"Cd–V": 3.11, "Cd–Cd": 3.69, "V–V": 3.73}, "lowest_mixture_of_other_formulas": [{"formula": "CdV2O4", "space_group": "I4_1/a", "share_of_atoms": 0.35, "formation_energy_eV_per_atom": -2.202, "structure_is_from": "the Materials Project"}, {"formula": "Cd2V2O7", "space_group": "C2/m", "share_of_atoms": 0.33, "formation_energy_eV_per_atom": -2.081, "structure_is_from": "the Materials Project"}, {"formula": "Cd9V4O19", "space_group": "P1", "share_of_atoms": 0.32, "formation_energy_eV_per_atom": -1.847, "structure_is_from": "the Materials Project"}], "energy_above_that_mixture_meV_per_atom": 32}, "structure": {"cell": {"a": 5.294, "b": 7.655, "c": 5.264}, "sites": [["Cd", "4c", 0.0368, 0.25, 0.4946], ["V", "4a", 0, 0, 0], ["O", "4c", 0.4694, 0.25, 0.589], ["O", "8d", 0.2151, 0.546, 0.6934]], "relaxed_in": "r²SCAN+U (U = 1 eV on V)", "before_relaxation": {"source": "a calculated one from the Materials Project", "space_group": "Pnma", "cell": {"a": 5.403, "b": 7.603, "c": 5.322}, "sites": [["Cd", "4c", 0.0349, 0.25, 0.4911], ["V", "4a", 0, 0, 0], ["O", "4c", 0.479, 0.25, 0.587], ["O", "8d", 0.2111, 0.5443, 0.7067]]}}, "measured": ["Measurements find no magnetic order (quoted by Markkula et al., Physical Review B, 2011)."], "notes_on_the_results": {"notes": ["Through its 8 O, Cd shares faces with 2 V, edges with 4 Cd and 4 V, and corners with 6 Cd and 2 V. Through its 6 O, V shares faces with 2 Cd, edges with 4 Cd, and corners with 2 Cd and 6 V (V–O–V 151°).", "The crystal lies 45 meV per atom above another structure of this formula, a measured one (COD 1521695) in space group Pnma too but with its atoms arranged differently. That structure has a formation energy of −2.062 eV per atom and 13.4 Å³ per atom, and is listed with 20 atoms in its primitive cell. On its own mesh of k-points, that structure's gap is 1.3 eV in r²SCAN+U (a full calculation may find another magnetic order, and a gap that differs by about 1 eV).", "Occupations of the d shells' natural orbitals, out of 1 for each spin, with U = 1 eV on V: V, majority 0.96, 0.36, 0.28, 0.27, 0.23 and minority 0.31, 0.27, 0.19, 0.18, 0.12.", "The electrons with a U may settle in several states, and this is the lowest that a search found in this cell.", "The band gap is indirect, from a point near k = (0.48, 0.17, 0) to Γ. The least direct gap lies at the zone-boundary point k = (0, 0.5, 0). Here k is in the reciprocal axes of the conventional cell."]}, "run_times": {"relaxation_and_ground_state": ["r²SCAN+U single point, 6 runs (20 atoms, spin-polarised): from 15 s (36 k-points) to 71 s (192 k-points) on 4 vCPUs, summing to 3.3 min.", "r²SCAN+U single point (20 atoms, 200 k-points, spin-polarised): 14 s on 16 vCPUs (AMD EPYC).", "r²SCAN+U search for the lowest filling of the orbitals, 2 runs (20 atoms, 18 k-points, spin-polarised, light settings): 32 s to 4.9 min each on 4 vCPUs.", "r²SCAN+U relaxation (20 atoms, 90 k-points, spin-polarised, 8 steps): 5 s on one H100 GPU.", "r²SCAN+U relaxation (20 atoms, 96 k-points, spin-polarised, 6 steps): 28 s on 16 vCPUs (Intel Xeon).", "r²SCAN+U single point, 5 runs (20 atoms, light settings): from 15 s (96 k-points) to 32 s (96 k-points, spin-polarised) on 4 vCPUs (AMD EPYC), summing to 2.1 min.", "r²SCAN+U single point, 17 runs (spin-polarised, light settings): from 10 s (20 atoms, 96 k-points) to 45 s (40 atoms, 4×4×4 k-mesh) on 16 vCPUs (AMD EPYC), summing to 6.0 min.", "r²SCAN+U single point with band energies (20 atoms, 200 k-points, bands at 181 k-points, spin-polarised): 21 s on 16 vCPUs (AMD EPYC).", "r²SCAN+U single point with band energies (20 atoms, 200 k-points, bands at 30 k-points, spin-polarised): 4 s on one H100 GPU.", "r²SCAN+U single point with band energies (20 atoms, 200 k-points, bands at 20 k-points, spin-polarised): 27 s on 4 vCPUs (AMD EPYC 9R05).", "Together these used 2.6 vCPU-hours and 9 s of an H100."]}}